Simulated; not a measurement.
{"formula": "Sc6PdZn3", "space_group": "P2_1/m", "property": "relaxed structure and formation energy", "method": {"name": "r²SCAN", "program": "dft", "known_error": "On alloys and other crystals with few anions or none in our tests, it missed measured formation enthalpies by 0.05 eV per atom and volumes by 1.5% on average. Its competing phases and elements may have used any of our builds. Put on one zero, their energies agreed within 0.13 meV per atom in nine of ten, but about one magnetic run in fifty ended in another state."}, "notes": ["A learned potential took the relaxation's first steps, and DFT finished it. No distortion of lower symmetry was looked for, except any that an order of spins or orbitals brings, so the crystal may be unstable against one.", "The hull is built from a list of measured and predicted phases of these elements, in the same method. Most of those were relaxed by a learned potential and then loosely by DFT, which in a few left the potential's cell as it was.", "In our tests the cohesive energies of 22 transition metals missed by 0.4 eV per atom on average, and a compound carries its elements' errors in proportion.", "The states at the Fermi level are averaged over about 0.1 eV.", "A label such as Sc1 counts that element's sites, in the structure's order.", "The formation energy is relative to hcp Sc (ferromagnetic in r²SCAN, unlike the real metal; the moments lower that metal by about 40 meV per Sc atom), fcc Pd (ferromagnetic in r²SCAN, unlike the real metal; the moments lower that metal by about 10 meV per Pd atom) and hcp Zn.", "Our list of phases has no other structure of this formula, so none was compared."], "caution": "Some of these results are doubtful; see the notes after them.", "structure": {"cell": {"a": 8.29, "b": 4.759, "c": 10.418, "beta": 108.45}, "sites": [["Sc", "2e", 0.0325, 0.25, 0.4107], ["Sc", "2e", 0.2542, 0.25, 0.0004], ["Sc", "2e", 0.3701, 0.25, 0.3405], ["Sc", "2e", 0.3897, 0.25, 0.6304], ["Sc", "2e", 0.661, 0.25, 0.1837], ["Sc", "2e", 0.8413, 0.25, 0.8304], ["Pd", "2e", 0.5478, 0.25, 0.903], ["Zn", "2e", 0.1012, 0.25, 0.7158], ["Zn", "2e", 0.7282, 0.25, 0.5268], ["Zn", "2e", 0.9776, 0.25, 0.1256]], "relaxed_in": "r²SCAN", "before_relaxation": {"source": "a calculated one from the Alexandria database", "space_group": "P2_1/m", "cell": {"a": 8.349, "b": 4.767, "c": 10.43, "beta": 108.1}, "sites": [["Sc", "2e", 0.0333, 0.25, 0.4088], ["Sc", "2e", 0.2534, 0.25, 0.0021], ["Sc", "2e", 0.3703, 0.25, 0.3387], ["Sc", "2e", 0.3916, 0.25, 0.6275], ["Sc", "2e", 0.6588, 0.25, 0.1839], ["Sc", "2e", 0.8429, 0.25, 0.8267], ["Pd", "2e", 0.5497, 0.25, 0.9009], ["Zn", "2e", 0.1079, 0.25, 0.7163], ["Zn", "2e", 0.7275, 0.25, 0.5253], ["Zn", "2e", 0.9741, 0.25, 0.1217]]}}, "values": {"formation_energy_eV_per_atom": -0.383, "energy_above_hull_meV_per_atom": 67, "cohesive_energy_eV_per_atom": 3.65, "band_gap_eV": 0.0, "states_at_fermi_level_per_eV_per_atom": 0.72, "unenhanced_sommerfeld_coefficient_mJ_per_K2_per_mol_of_atoms": 1.7, "density_g_per_cm3": 4.88, "volume_Å3_per_atom": 19.49, "magnetic_order": "ferromagnetic", "kind_of_order_is_decided_in_this_method": false, "net_moment_μB_per_formula_unit": 1.0, "dimensions_of_bonding": 3, "is_polar": false, "nearest_neighbours_Å": {"Sc–Pd": 2.73, "Sc–Zn": 2.77, "Sc–Sc": 2.97}, "neighbours": {"Sc1": "7 Zn at 2.77 to 3.12 Å and 5 Sc at 3.11 to 3.23 Å [anticuboctahedron]", "Sc2": "4 Zn (1 at 2.83, 1 at 2.98 and 2 at 3.08 Å), 3 Pd (2 at 2.89 and 1 at 2.92 Å) and 7 Sc at 3.21 to 3.36 Å", "Sc3": "8 Sc at 2.97 to 3.36 Å and 4 Zn (3 at 2.99 and 1 at 3.31 Å)", "Sc4": "1 Pd at 2.73 Å, 4 Zn (1 at 2.80, 2 at 2.88 and 1 at 3.31 Å) and 7 Sc (6 at 2.97 to 3.18 and 1 at 3.66 Å)", "Sc5": "3 Pd (1 at 2.77 and 2 at 2.91 Å), 4 Zn (1 at 2.87, 2 at 3.06 and 1 at 3.44 Å) and 7 Sc at 3.18 to 3.31 Å", "Sc6": "1 Pd at 2.77 Å, 5 Zn (3 at 2.77, 1 at 2.92 and 1 at 3.00 Å) and 6 Sc at 3.15 to 3.66 Å", "Pd": "8 Sc at 2.73 to 2.92 Å [cube]", "Zn1": "8 Sc at 2.77 to 3.06 Å and 3 Zn (2 at 3.08 and 1 at 3.10 Å)", "Zn2": "11 Sc at 2.88 to 3.44 Å and 1 Zn at 3.10 Å [anticuboctahedron]", "Zn3": "9 Sc at 2.77 to 3.31 Å and 2 Zn at 3.08 Å"}, "shortest_distances_of_other_pairs_Å": {"Pd–Pd": 3.37, "Pd–Zn": 3.58}, "lowest_mixture_of_other_formulas": [{"formula": "ScZn", "space_group": "Pm-3m", "share_of_atoms": 0.4, "formation_energy_eV_per_atom": -0.407, "structure_is_from": "the Materials Project"}, {"formula": "Sc2Pd", "space_group": "Fd-3m", "share_of_atoms": 0.3, "formation_energy_eV_per_atom": -0.662, "structure_is_from": "the Materials Project"}, {"formula": "Sc2Zn", "space_group": "Pnma", "share_of_atoms": 0.3, "formation_energy_eV_per_atom": -0.295, "structure_is_from": "OQMD"}], "energy_above_that_mixture_meV_per_atom": 67}, "notes_on_the_results": {"notes": ["The magnetic order is undecided, since the lowest states are too close to rank with confidence. DFT often gives a metal weak moments that the real one lacks, so this one's may not be real."]}, "run_times": {"relaxation_and_ground_state": ["The learned potential PET-MAD, first guess at the structure, which DFT may not use (20 atoms): 8 s on 4 vCPUs (AMD EPYC).", "r²SCAN single point (20 atoms, 30 k-points, spin-polarised): 59 s on 4 vCPUs (Intel Xeon).", "r²SCAN single point, 16 runs: from 11 s (20 atoms, 96 k-points, light settings) to 3.4 min (40 atoms, 48 k-points, spin-polarised, light settings) on 16 vCPUs, summing to 21 min.", "r²SCAN relaxation (20 atoms, 96 k-points, spin-polarised, 6 steps): 2.1 min on 16 vCPUs (Intel Xeon).", "r²SCAN single point with band energies (20 atoms, 288 k-points, bands at 191 k-points, spin-polarised): 2.2 min on 16 vCPUs (Intel Xeon).", "Together these used 6.7 vCPU-hours."]}}